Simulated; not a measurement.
{"formula": "AlN", "space_group": "P6_3mc", "property": "a dopant's or impurity's charge states, levels and formation energy", "of": {"defect": "Cl on N's site"}, "series": ["Guests on N's site in AlN (P6_3mc)", "Cl on N's site in different crystals"], "results": {"r²SCAN": {"method": {"name": "r²SCAN supercell at one k-point, searched from several starting structures in PBEsol, corrected for its size, and set against HSE06's band edges, with the energies of the states that are stable or nearly so from a larger supercell of 156 atoms", "program": "VASP 6.6.1 for the supercells and the alignment of the band edges, and our DFT code for the host's permittivities, gap in HSE06 and competing phases, with our own scripts for the search, the relaxations and the size correction", "known_error": "As it's run here, against 16 measured levels of s and p elements on a site (12 in Si or Ge), this method was 0.09 eV off on average, or 7% of the gap (34% at worst), where guessing mid-gap is 31% off. That passed our mark. It gave no value for 2 more. The tests of the method as it's run here weren't blind: the calculation, and our rules for which values count, were refined after results on those cases had been seen, though nothing was fitted to them. Formation energies were checked only for 8 interstitial 3d metals in Si, and were 0.43 eV (16%) from measured ones on average, and mostly too low.", "formation_energies": "They are VASP's, all lowered by 0.18 eV, which is our DFT code's difference from it on single points at a charge of +2, each with its own elements. That is because VASP's PAW files here are lighter."}, "values": {"host_band_gap_in_HSE06_eV": 5.6, "stable_charges": null, "transition_levels": [{"charges": "+2/+1", "above_valence_band_eV": null, "below_conduction_band_eV": null}], "formation_energy_with_fermi_level_at_valence_band_top_eV": {"+2": -2.85, "+1": null}, "formation_energy_with_fermi_level_in_mid_gap_eV": 2.75, "growth_for_these_energies": {"favours_the_defect": "most", "chemical_potentials_from_elements_at_0_K_eV": {"Cl": -2.37, "N": -3.26}, "in_equilibrium_with": ["elemental Al", "solid AlCl₃ from the Materials Project"]}}, "bader_charges": {"method": "Bader's partition of r²SCAN's density in our DFT code, on VASP's structures and spins, in units of e. They are usually much smaller than formal charges.", "doubt": "For this defect, or for many in silicon, our DFT code warned of the partition, or left some electrons in basins without a nucleus. So all these charges may be far off.", "by_the_cell's_charge": {"+2": {"guest": -0.99, "atom_that_it_replaces": -2.5, "nearest_neighbours": [{"element": "Al", "count": 4, "mean_charge": 2.49, "in_the_perfect_crystal": 2.5}]}, "0": {"guest": -1.16, "atom_that_it_replaces": -2.5, "nearest_neighbours": [{"element": "Al", "count": 4, "mean_charge": 2.35, "in_the_perfect_crystal": 2.5}]}, "−1": {"guest": -1.19, "atom_that_it_replaces": -2.5, "nearest_neighbours": [{"element": "Al", "count": 4, "mean_charge": 2.15, "in_the_perfect_crystal": 2.5}]}}}, "second_code": {"method": "Our DFT code repeated the stable states in r²SCAN as single points on VASP's structures and spins, with its own PAW files and its own energies of the elements. It then searched each for a lower electronic state, with the spin free and the atoms held. The structures, the band edges, any change in a larger supercell and any hydrogen-like estimate are taken from the first calculation, so those aren't checked.", "formation_energy_from_the_elements_in_mid_gap": {"VASP_eV": 3.81, "dft_eV": 3.63, "difference_as_percent": -4.7}, "search_by_charge": {"+2": "It found no state more than 0.05 eV lower.", "0": "It found no state more than 0.05 eV lower.", "−1": "It found no state more than 0.05 eV lower."}}}, "HSE06": {"method": {"name": "HSE06 supercell at one k-point, with the atoms relaxed from where r²SCAN left them after a search in PBEsol, and corrected for its size, with r²SCAN's changes of energy in a larger supercell of 156 atoms", "program": "Our DFT code, after the semilocal runs in VASP 6.6.1, with our own scripts for the search, the relaxations and the size correction", "known_error": "As it's run here, against 18 measured levels of s and p elements on a site (13 in Si or Ge), this method was 0.08 eV off on average, or 9% of the gap (36% at worst), and mostly too high, where guessing mid-gap is 32% off. That passed our mark. The tests of the method as it's run here weren't blind: the calculation, and our rules for which values count, were refined after results on those cases had been seen, though nothing was fitted to them."}, "values": {"host_band_gap_eV": 5.6, "stable_charges": null, "transition_levels": [{"charges": "+2/0", "above_valence_band_eV": null, "below_conduction_band_eV": null}, {"charges": "0/-1", "above_valence_band_eV": null, "below_conduction_band_eV": null}]}}, "DD-RSH-CAM": {"method": {"name": "DD-RSH-CAM supercell at one k-point, with the atoms relaxed from where r²SCAN left them after a search in PBEsol, and corrected for its size, with r²SCAN's changes of energy in a larger supercell of 156 atoms", "program": "Our DFT code, after the semilocal runs in VASP 6.6.1, with our own scripts for the search, the relaxations and the size correction", "known_error": "As it's run here, against 16 measured levels of s and p elements on a site (13 in Si or Ge), this method was 0.10 eV off on average, or 10% of the gap (42% at worst), and mostly too high, where guessing mid-gap is 31% off. That passed our mark. It gave no value for 2 more. The tests of the method as it's run here weren't blind: the calculation, and our rules for which values count, were refined after results on those cases had been seen, though nothing was fitted to them."}, "values": {"host_band_gap_eV": 6.4, "stable_charges": null, "transition_levels": [{"charges": "+2/0", "above_valence_band_eV": null, "below_conduction_band_eV": null}, {"charges": "0/-1", "above_valence_band_eV": null, "below_conduction_band_eV": null}]}}}, "agreement": "No functional gave this defect settled charges or levels, so there are none to compare.", "formation_energy_from_the_elements_in_mid_gap": {"about": "The guest comes from its element at 0 K, and any atom that it replaces returns to its own, so no compound limits their chemical potentials. The Fermi level is in the middle of HSE06's gap, and each method has its own lowest charge there. The elements have r²SCAN's structures and magnetic orders in each method, but for weak moments and moves worth under 0.05 eV, and any change that r²SCAN found in a larger supercell is added in each. Unless it's noted otherwise, the r²SCAN and rev-vdW-DF2 values are VASP's, shifted by our DFT code's difference from it on single points in r²SCAN. The HSE06 value comes from the same code and supercells as its levels, with no dispersion forces. The rev-vdW-DF2 value comes from single points in VASP on r²SCAN's structures and spins, at each charge within 0.5 eV of the lowest in r²SCAN. HSE06's and rev-vdW-DF2's formation energies haven't been checked against measurements.", "r²SCAN": {"program": "VASP, shifted towards our DFT code", "charge": 2, "energy_eV": 3.63}, "HSE06": {"program": "our DFT code", "charge": 2, "energy_eV": 3.66, "by_charge_with_fermi_level_at_valence_band_top_eV": {"+2": -1.94}}, "rev-vdW-DF2": {"program": "VASP, shifted towards our DFT code", "charge": 2, "energy_eV": 3.68}, "agreement": {"on_the_sign": "they agree", "spread_eV": 0.05, "spread_as_percent_of_the_mean_size": 1}}, "explaining_quantities": {"about": "These are for the first supercell, and the charges that came out stable, except those whose energy is only an estimate. Each functional relaxes from the last one's structure, and stops once it's predicted to gain under 8 meV more (16 in r²SCAN, after its first step), so distances may be a few hundredths of an Å off its own minimum, or still the last one's. One k-point can split bonds that should be equal, by as much as 6% for a soft centre in a narrow gap, and so a splitting of that size doesn't show a real distortion. A guest's move off its site may be false too. Orbitals are Kohn–Sham ones at the supercell's one k-point, which misses the band edges, and count from that functional's own valence-band top with no correction for the cell's charge, so they aren't transition levels. The nearest atoms needn't all be bonded.", "host_band_edges_on_r²SCAN's_structure_with_the_mean_potentials_aligned": {"r²SCAN": {"valence_band_top_eV": 0.0, "conduction_band_bottom_eV": 4.91}, "HSE06": {"valence_band_top_eV": -0.65, "conduction_band_bottom_eV": 4.95}}, "host_static_permittivity_in_r²SCAN_principal_values": [7.8, 7.8, 9.2], "r²SCAN": {"moments_and_shares": "within VASP's atomic spheres", "nearest_atoms_of_the_replaced_atom_Å": {"Al": [1.89, 1.89, 1.89, 1.9]}, "by_charge": {"+2": {"is_settled": false, "no_atom_moved_in_this_functional": true, "nearest_atoms_Å": {"Al": [2.28, 2.28, 2.29, 2.41]}, "guest_off_its_site_Å": 0.09, "largest_move_of_a_host_atom_Å": 0.6, "the_cell's_moment_μB": 0, "highest_filled_orbital": {"eV": -0.24, "percent_on_the_guest": 0}, "lowest_empty_orbital": {"eV": 5.43, "percent_on_the_guest": 1}}, "0": {"is_settled": false, "no_atom_moved_in_this_functional": true, "nearest_atoms_Å": {"Al": [2.14, 2.34, 2.36, 2.37]}, "guest_off_its_site_Å": 0.72, "largest_move_of_a_host_atom_Å": 0.96, "the_cell's_moment_μB": 0, "highest_filled_orbital": {"eV": 2.93, "percent_on_the_guest": 22}, "lowest_empty_orbital": {"eV": 4.92, "percent_on_the_guest": 8}}, "-1": {"is_settled": false, "nearest_atoms_Å": {"Al": [2.13, 2.3, 2.33, 2.36]}, "guest_off_its_site_Å": 0.74, "largest_move_of_a_host_atom_Å": 0.97, "the_cell's_moment_μB": 1, "moment_on_the_guest_μB": 0.03, "highest_filled_orbital": {"eV": 3.86, "percent_on_the_guest": 8}, "lowest_empty_orbital": {"eV": 5.06, "percent_on_the_guest": 6}}}}, "HSE06": {"moments_and_shares": "Hirshfeld's and Voronoi's, in our DFT code", "nearest_atoms_of_the_replaced_atom_Å": {"Al": [1.89, 1.89, 1.89, 1.9]}, "by_charge": {"+2": {"is_settled": false, "nearest_atoms_Å": {"Al": [2.28, 2.28, 2.28, 2.43]}, "guest_off_its_site_Å": 0.07, "largest_move_of_a_host_atom_Å": 0.6, "the_cell's_moment_μB": 0, "highest_filled_orbital": {"eV": -0.26, "percent_on_the_guest": 0}, "lowest_empty_orbital": {"eV": 6.15, "percent_on_the_guest": 1}}, "0": {"is_settled": false, "nearest_atoms_Å": {"Al": [2.15, 2.34, 2.36, 2.36]}, "guest_off_its_site_Å": 0.72, "largest_move_of_a_host_atom_Å": 0.96, "the_cell's_moment_μB": 0, "highest_filled_orbital": {"eV": 3.2, "percent_on_the_guest": 13}, "lowest_empty_orbital": {"eV": 5.7, "percent_on_the_guest": 9}}, "-1": {"is_settled": false, "nearest_atoms_Å": {"Al": [2.12, 2.33, 2.35, 2.39]}, "guest_off_its_site_Å": 0.76, "largest_move_of_a_host_atom_Å": 0.98, "the_cell's_moment_μB": 1, "moment_on_the_guest_μB": 0.08, "highest_filled_orbital": {"eV": 4.26, "percent_on_the_guest": 8}, "lowest_empty_orbital": {"eV": 5.78, "percent_on_the_guest": 8}}}}, "DD-RSH-CAM": {"moments_and_shares": "Hirshfeld's and Voronoi's, in our DFT code", "nearest_atoms_of_the_replaced_atom_Å": {"Al": [1.89, 1.89, 1.89, 1.9]}, "by_charge": {"+2": {"is_settled": false, "nearest_atoms_Å": {"Al": [2.28, 2.28, 2.28, 2.43]}, "guest_off_its_site_Å": 0.07, "largest_move_of_a_host_atom_Å": 0.6, "the_cell's_moment_μB": 0, "highest_filled_orbital": {"eV": -0.28, "percent_on_the_guest": 0}, "lowest_empty_orbital": {"eV": 7.07, "percent_on_the_guest": 1}}, "0": {"is_settled": false, "nearest_atoms_Å": {"Al": [2.14, 2.35, 2.37, 2.38]}, "guest_off_its_site_Å": 0.71, "largest_move_of_a_host_atom_Å": 0.95, "the_cell's_moment_μB": 0, "highest_filled_orbital": {"eV": 3.44, "percent_on_the_guest": 13}, "lowest_empty_orbital": {"eV": 6.69, "percent_on_the_guest": 9}}, "-1": {"is_settled": false, "nearest_atoms_Å": {"Al": [2.12, 2.32, 2.35, 2.38]}, "guest_off_its_site_Å": 0.75, "largest_move_of_a_host_atom_Å": 0.97, "the_cell's_moment_μB": 1, "moment_on_the_guest_μB": 0.08, "highest_filled_orbital": {"eV": 4.52, "percent_on_the_guest": 8}, "lowest_empty_orbital": {"eV": 6.78, "percent_on_the_guest": 8}}}}}, "structure": {"host": {"relaxed_in": "r²SCAN", "relaxed_by": "our DFT code", "cell": {"a": 3.107, "c": 4.979}, "sites": [["Al", "2b", "1/3", "2/3", 0], ["N", "2b", "1/3", "2/3", 0.3816]], "starting_structure": "a measured one from the Crystallography Open Database"}, "defect_in_r²SCAN": {"supercell_vectors_Å": [[7.768, 2.691, -4.979], [-1.554, 8.072, -4.979], [7.768, 2.691, 4.979]], "the_16_nearest_atoms_from_the_guest_by_charge_Å": {"+2, not settled": [["Al", -0.01, 2.13, 0.82], ["Al", -1.85, -1.06, 0.82], ["Al", 1.85, -1.07, 0.82], ["Al", 0.0, 0.0, -2.41], ["N", -1.59, -0.91, -2.45], ["N", 0.0, 1.84, -2.45], ["N", 1.59, -0.92, -2.45], ["N", 1.56, 2.71, 0.09], ["N", -1.57, -2.7, 0.09], ["N", 3.14, 0.0, 0.09], ["N", 1.57, -2.72, 0.09], ["N", -1.58, 2.72, 0.09], ["N", -3.15, 0.0, 0.09], ["N", -0.01, 1.8, 2.63], ["N", -1.56, -0.89, 2.63], ["N", 1.56, -0.9, 2.64]], "0, not settled": [["Al", -0.02, 0.01, -2.14], ["Al", 1.56, -0.91, 1.49], ["Al", -1.59, -0.87, 1.52], ["Al", -0.05, 1.82, 1.51], ["N", 1.61, -0.93, -1.98], ["N", -0.04, 1.89, -1.98], ["N", -1.66, -0.92, -1.98], ["N", 1.47, 2.66, 0.73], ["N", -1.57, -2.61, 0.73], ["N", 3.05, -0.01, 0.73], ["N", 1.54, -2.64, 0.73], ["N", -1.55, 2.67, 0.73], ["N", -3.08, 0.0, 0.73], ["Al", 1.48, 2.67, -1.2], ["Al", -1.57, -2.62, -1.2], ["Al", 3.06, -0.01, -1.21]], "-1, not settled": [["Al", 0.0, 0.02, -2.13], ["Al", 0.04, 1.7, 1.55], ["Al", 1.58, -0.75, 1.54], ["Al", -1.58, -0.8, 1.57], ["N", 1.64, -0.92, -1.99], ["N", -1.64, -0.91, -1.99], ["N", -0.01, 1.91, -1.98], ["N", -1.54, -2.56, 0.76], ["N", 1.56, -2.57, 0.77], ["N", -1.49, 2.67, 0.75], ["N", 1.49, 2.71, 0.72], ["N", -3.09, 0.01, 0.73], ["N", 3.15, -0.01, 0.71], ["Al", -1.55, -2.6, -1.18], ["Al", 1.57, -2.61, -1.18], ["Al", -3.07, 0.01, -1.19]]}}}, "notes": {"on all the methods": ["Charges from +2 to −4 were calculated, in a supercell of 64 atoms whose images lie 9.6 Å apart. There, at one mean-value k-point, away from Γ, VASP relaxed 90 defect structures with PBEsol, and then, with r²SCAN, the best at each charge that the defect held. A relaxation stops, often at its first step in the second functional, once it is predicted to gain under 4 meV more in the first or 8 meV in the second (16 after its first step), and that gain is counted. One that runs out of steps may have up to 50 meV left. The size correction (after Kumagai and Oba) uses a static permittivity of 7.8 to 9.2 by axis. Of the structures in PBEsol, 52 began from random distortions, at charges of +2, +1, 0, −1 and −2. Where PBEsol left other forms near the best there, the lowest few were relaxed in r²SCAN too. Last, six in PBEsol began from the best structure of a nearby charge. That stage found no clearly lower state that is counted.", "Only the nearest neighbours are listed, so longer bonds may be left out.", "Every value leaves out spin–orbit coupling, which in r²SCAN hardly changes the host's gap.", "The host was relaxed with its symmetry kept. On a coarser k-mesh that both codes took, VASP's gap with the supercell's PAW files differs from our DFT code's in HSE06 by −0.013 eV (−0.2%), and in DD-RSH-CAM by −0.056 eV (−0.9%). The conduction-band bottom is set by our DFT code's gap, so depths below it from VASP's cells would change by as much against VASP's own.", "DD-RSH-CAM's share of exact exchange comes from the electronic permittivity in r²SCAN, and wasn't made self-consistent. Fitted to the screening in the random-phase approximation on r²SCAN's bands, its inverse range is 1.43 Å⁻¹.", "The search can still miss a lower structure. In 91 settled defects of a random sample, twelve further random starting structures at each charge that they held lowered the least energy at some Fermi level by over 0.1 eV in 11, in r²SCAN's first supercell. The median of those falls was 0.4 eV (17% of the gap), and the largest 1.9 eV. Counting unstable charges too, 27 of 424 states fell by over 0.1 eV. This record's values include no such further random structures.", "To scale any error here, 0.1 eV is 1.8% of this crystal's gap in HSE06. The tests and other runs of ours that the methods' notes cite mostly used earlier builds of the programs."], "on r²SCAN": ["Aligned by the mean electrostatic potential, HSE06's valence-band top lies 0.65 eV below r²SCAN's, and its conduction-band bottom 0.04 eV above r²SCAN's, whose gap is 4.91 eV with the supercell's settings. Unless it is said below, a deep level stays put while those edges move, so its depth changes by that edge's shift.", "With r²SCAN, VASP also relaxed the states that are stable or nearly so in a larger supercell, of 156 atoms whose images lie 12.3 Å apart, and corrected them likewise. That changed their energies by −0.10 eV at +2, +0.23 eV at 0, +0.37 eV at −1 and +0.58 eV at −2. The results include those changes, while the structures and the relaxation that follows a capture are the first cell's. Any other charge takes the change of the nearest one that was repeated. Counting from the valence-band top, the first cell alone gave (+2/0) unsettled at 4.82 eV; (0/−1) at 5.18 eV. Not all of that is settled. A still larger cell might move (0/−1) and the formation energy by up to as much again, either way.", "The level (+2/+1) isn't settled: at a charge of +1, the search for a trapped electron found, as its lowest, one that has at most a quarter of its orbital on any one atom, and whose depth this method can't give. Such a carrier can still be a small polaron that one atom shares with its neighbours. By r²SCAN or r²SCAN+rVV10, with the self-interaction taken out, most that we examined had over two thirds of their orbital on seven atoms. Whatever that state's energy, the charges +2 and 0 cross 4.99 eV above the valence-band top and 0.61 eV below the conduction-band bottom.", "At a charge of +2, it has 4 Al at 2.28 to 2.41 Å, where N had 4 Al at 1.89 Å. At a charge of 0, it has 4 Al at 2.14 to 2.37 Å, where N had 4 Al at 1.89 Å, and lies 0.7 Å off the site, and one Al atom has moved 1.0 Å away from the defect's site. At a charge of −1, with one unpaired electron and 62% of the atoms' spin on three Al, three N and one Cl, it has 4 Al at 2.13 to 2.36 Å, where N had 4 Al at 1.89 Å, and lies 0.7 Å off the site, and one Al atom has moved 1.0 Å away from the defect's site.", "The following capture's numbers are only for information, and aren't settled, since the energy of one of its two charges isn't. At a charge of −1 the defect can capture a hole from the valence-band top, which frees 5.33 eV. The atoms then move, by 1.5 amu^½ Å in mass-weighted distance, and give 0.81 eV to phonons, so the emission peaks at 4.52 eV. Of that relaxation, 0.24 eV is the correction for the cell's size, mostly for the ions' polarisation beyond it. The motion and its forces are only those within the cell. By the forces that set off that motion, the phonons' mean energy is 70 meV, and so the Huang–Rhys factor is 12. That makes the band 0.56 eV wide at half its height in the cold, and 0.60 eV at 300 K. The two states' parabolas cross 6.3 eV up, which is the classical barrier to capture without light. Any error in HSE06's gap passes into these energies.", "These further numbers aren't settled. A state at a charge of +1 isn't counted, since a carrier might trap itself more deeply. If it is counted, then by r²SCAN's own states, at +2, +1, 0, −1, −2, −3 and −4, (+2/+1) lies 0.80 eV below the conduction-band bottom, and (+1/0) lies 0.42 eV below the conduction-band bottom. At a charge of +1 the search for a trapped electron found one that is bound by 1.38 eV, but only 21% of it lies on its leading atom. The distortion that traps the electron costs 1.53 eV, so that its light would peak at 2.69 eV.", "Whether a charge more negative than +1 is stable isn't known, since that turns on an energy that this method can't give.", "These numbers aren't settled, and are only for information. The charges that came out stable are +2, 0 and −1. With the Fermi level at the valence-band top, the formation energy came out at 2.50 eV or less at a charge of +1, 7.12 eV at 0, 12.45 eV at −1, 18.32 eV at −2, 24.77 eV at −3 and 31.28 eV at −4. A bound isn't a run's energy, but that of the next charge with a weakly bound carrier added. Counted from the valence-band top, the runs put the level (+2/0) at 4.99 eV and the level (0/−1) at 5.33 eV.", "Cl₂ and N₂ are taken as no richer than at 1000 K and 1 bar, and all else is at 0 K. With the Fermi level less than 1.43 eV above the valence-band top its energy is below zero, so it would form until it had pushed the Fermi level back.", "The supercell's shape and volume were held, and the strain around this Cl reaches its images, so the formation energies may be too high or too low.", "HSE06 often makes so wide a gap too narrow, by a few tenths of an eV or, in the widest, by over 2 eV, so levels may lie further from one edge or both than is given, and one just inside the true gap may be missed. The edges' error also passes into the formation energies of charged states, and of those with a shallow or localised carrier.", "The chemical potentials rest on energies at 0 K in r²SCAN, by our DFT code, of the elements, the host and any competing phases, each relaxed within its symmetry and searched for lower magnetic states in small cells. Those phases were picked from lists of known and predicted crystals by earlier calculations and learned potentials' estimates, so one may have been missed. Unmeasured cells that seem to be only the host with a little of the guest weren't counted."], "on HSE06": ["Our DFT code then relaxed the perfect cell and eight of the defect's structures in HSE06, on the same lattice. The perfect cell's atoms hardly moved. The valence-band top and the gap of 5.60 eV are HSE06's by our DFT code for the crystal's own cell, whose atoms were relaxed likewise, but on a k-mesh and with its symmetry kept. That hardly changed the gap.", "At each structure's end our DFT code searched for a lower electronic state, with the net spin free. The atoms were held in that search, so it can miss a state that is lower only once they have moved. For the states that count it found none more than 0.03 eV lower.", "With r²SCAN, VASP also relaxed the states that are stable or nearly so in a larger supercell, of 156 atoms whose images lie 12.3 Å apart, and corrected them likewise. That changed their energies by −0.10 eV at +2, +0.23 eV at 0, +0.37 eV at −1 and +0.58 eV at −2. HSE06 wasn't run in that cell, and its energies at those charges are given the same changes. A still larger cell might move a level by up to as much again, either way. Any other charge takes the change of the nearest one that was repeated.", "As the Fermi level rises through the gap, the defect's charge seems to go from +2 to 0, then −1. (+2/0) isn't settled: at a charge of +1, the search for a trapped electron found, as its lowest, one that has at most a quarter of its orbital on any one atom, and whose depth this method can't give. Such a carrier can still be a small polaron that one atom shares with its neighbours. By r²SCAN or r²SCAN+rVV10, with the self-interaction taken out, most that we examined had over two thirds of their orbital on seven atoms. Whatever that state's energy, the charges +2 and 0 cross 4.88 eV above the valence-band top and 0.71 eV below the conduction-band bottom. The charge of 0 may not be stable at all, since the state at a charge of +1 may lie lower. (0/−1) isn't settled, and came out 5.32 eV above the valence-band top and 0.28 eV below the conduction-band bottom.", "Counting from the valence-band top, the study from r²SCAN's energies, in the same gap, has (+2/0) unsettled at 4.99 eV; (0/−1) at 5.33 eV. Not all of that study's levels are settled.", "At a charge of +2, it has 4 Al at 2.28 to 2.43 Å, where N had 4 Al at 1.89 Å. At a charge of 0, it has 4 Al at 2.15 to 2.36 Å, where N had 4 Al at 1.89 Å, and lies 0.7 Å off the site, and one Al atom has moved 1.0 Å away from the defect's site. At a charge of −1, with one unpaired electron and 49% of the atoms' spin on three Al and one Cl, it has 4 Al at 2.12 to 2.39 Å, where N had 4 Al at 1.89 Å, and lies 0.8 Å off the site, and one Al atom has moved 1.0 Å away from the defect's site.", "The defect's own relaxation in HSE06 gained 0.00 eV at +2, 0.01 eV at 0, 0.01 eV at −1, 0.01 eV at −2, 0.01 eV at −3 and 0.01 eV at −4.", "The following capture's numbers are only for information, and aren't settled, since its level isn't. At a charge of −1 the defect can capture a hole from the valence-band top, which frees 5.32 eV. The atoms then move, by 1.5 amu^½ Å in mass-weighted distance, and give 0.78 eV to phonons, so the emission peaks at 4.54 eV. Of that relaxation, 0.24 eV is the correction for the cell's size, mostly for the ions' polarisation beyond it. The motion and its forces are only those within the cell. By the forces that set off that motion, the phonons' mean energy is 71 meV, and so the Huang–Rhys factor is 11. That makes the band 0.56 eV wide at half its height in the cold, and 0.59 eV at 300 K. The two states' parabolas cross 6.6 eV up, which is the classical barrier to capture without light. Any error in HSE06's gap passes into these energies.", "These further numbers aren't settled. A state at a charge of +1 isn't counted, since a carrier is held only weakly or loosely, and a distortion that wasn't calculated might trap it. If it is counted, then by HSE06's own states, at +2, +1, 0, −1, −2, −3 and −4, (+2/+1) lies 0.81 eV below the conduction-band bottom, and (+1/0) lies 0.61 eV below the conduction-band bottom.", "HSE06 often makes so wide a gap too narrow, by a few tenths of an eV or, in the widest, by over 2 eV, so levels may lie further from one edge or both than is given, and one just inside the true gap may be missed."], "on DD-RSH-CAM": ["Our DFT code then relaxed the perfect cell and nine of the defect's structures in DD-RSH-CAM, on the same lattice. The perfect cell's atoms hardly moved. The valence-band top and the gap of 6.40 eV are DD-RSH-CAM's by our DFT code for the crystal's own cell, whose atoms were relaxed likewise, but on a k-mesh and with its symmetry kept. That hardly changed the gap. DD-RSH-CAM's share of exact exchange falls from 100% at short range to 24% at long range, which is the inverse of the crystal's electronic permittivity, and is half way between at 0.3 Å.", "At each structure's end our DFT code searched for a lower electronic state, with the net spin free. The atoms were held in that search, so it can miss a state that is lower only once they have moved. For the states that count it found none more than 0.03 eV lower.", "With r²SCAN, VASP also relaxed the states that are stable or nearly so in a larger supercell, of 156 atoms whose images lie 12.3 Å apart, and corrected them likewise. That changed their energies by −0.10 eV at +2, +0.23 eV at 0, +0.37 eV at −1 and +0.58 eV at −2. DD-RSH-CAM wasn't run in that cell, and its energies at those charges are given the same changes. A still larger cell might move a level by up to as much again, either way. Any other charge takes the change of the nearest one that was repeated.", "As the Fermi level rises through the gap, the defect's charge seems to go from +2 to 0, then −1. (+2/0) isn't settled: at a charge of +1, the search for a trapped electron found, as its lowest, one that has at most a quarter of its orbital on any one atom, and whose depth this method can't give. Such a carrier can still be a small polaron that one atom shares with its neighbours. By r²SCAN or r²SCAN+rVV10, with the self-interaction taken out, most that we examined had over two thirds of their orbital on seven atoms. Whatever that state's energy, the charges +2 and 0 cross 5.56 eV above the valence-band top and 0.84 eV below the conduction-band bottom. The charge of 0 may not be stable at all, since the state at a charge of +1 may lie lower. (0/−1) isn't settled, and came out 5.97 eV above the valence-band top and 0.43 eV below the conduction-band bottom.", "Counting from the valence-band top, the study from r²SCAN's energies, in HSE06's gap of 5.6 eV, has (+2/0) unsettled at 4.99 eV; (0/−1) at 5.33 eV. That puts (0/−1) 0.27 eV below HSE06's conduction-band bottom. Not all of that study's levels are settled.", "At a charge of +2, it has 4 Al at 2.28 to 2.43 Å, where N had 4 Al at 1.89 Å. At a charge of 0, it has 4 Al at 2.14 to 2.38 Å, where N had 4 Al at 1.89 Å, and lies 0.7 Å off the site, and one Al atom has moved 1.0 Å away from the defect's site. At a charge of −1, with one unpaired electron and 49% of the atoms' spin on three Al and one Cl, it has 4 Al at 2.12 to 2.38 Å, where N had 4 Al at 1.89 Å, and lies 0.8 Å off the site, and one Al atom has moved 1.0 Å away from the defect's site.", "The defect's own relaxation in DD-RSH-CAM gained 0.01 eV at +2, 0.02 eV at 0, 0.02 eV at −1, 0.03 eV at −2, 0.03 eV at −3 and 0.17 eV at −4.", "The following capture's numbers are only for information, and aren't settled, since its level isn't. At a charge of −1 the defect can capture a hole from the valence-band top, which frees 5.97 eV. The atoms then move, by 1.5 amu^½ Å in mass-weighted distance, and give 0.82 eV to phonons, so the emission peaks at 5.15 eV. Of that relaxation, 0.24 eV is the correction for the cell's size, mostly for the ions' polarisation beyond it. The motion and its forces are only those within the cell. By the forces that set off that motion, the phonons' mean energy is 72 meV, and so the Huang–Rhys factor is 11. That makes the band 0.57 eV wide at half its height in the cold, and 0.61 eV at 300 K. The two states' parabolas cross 8.1 eV up, which is the classical barrier to capture without light. Any error in DD-RSH-CAM's gap passes into these energies.", "These further numbers aren't settled. A state at a charge of +1 isn't counted, since a carrier is held only weakly or loosely, and a distortion that wasn't calculated might trap it. If it is counted, then by DD-RSH-CAM's own states, at +2, +1, 0, −1, −2, −3 and −4, (+2/+1) lies 0.99 eV below the conduction-band bottom, and (+1/0) lies 0.69 eV below the conduction-band bottom."]}, "run_times": ["HSE06 single point, with a search for lower states, in our DFT code (64 atoms): 76 s on 8 vCPUs (AMD EPYC).", "HSE06 relaxation, with a search for lower states, in our DFT code, 9 runs (64 atoms): 37 to 1,041 s each on 8 vCPUs (AMD EPYC, Intel Xeon).", "HSE06 band edges of the host in our DFT code, 2 runs (4 atoms): 5 to 7 s each on 16 vCPUs (AMD EPYC, Intel Xeon).", "HSE06 relaxation of the host's own cell in our DFT code (4 atoms): 16 s on 8 vCPUs (Intel Xeon).", "DD-RSH-CAM single point, with a search for lower states, in our DFT code (64 atoms): 127 s on 8 vCPUs (AMD EPYC).", "DD-RSH-CAM relaxation, with a search for lower states, in our DFT code, 10 runs (64 atoms): 60 to 856 s each on 8 vCPUs (AMD EPYC, Intel Xeon).", "DD-RSH-CAM band edges of the host in our DFT code (4 atoms): 6 s on 16 vCPUs (AMD EPYC).", "DD-RSH-CAM relaxation of the host's own cell in our DFT code (4 atoms): 20 s on 8 vCPUs (Intel Xeon).", "HSE06 single point, with a search for lower states, in our DFT code (64 atoms): 8 s on one H200.", "DD-RSH-CAM single point, with a search for lower states, in our DFT code (64 atoms): 15 s on one H200.", "HSE06 single point of a reference in our DFT code, 2 runs (2 atoms): 6 to 8 s each on 8 vCPUs (AMD EPYC).", "r²SCAN single point, with a search for lower states, in our DFT code, 4 runs (64 atoms): 29 to 66 s each on 8 vCPUs (AMD EPYC).", "r²SCAN single point of a reference in our DFT code, 2 runs (2 atoms): 3 to 5 s each on 8 vCPUs (AMD EPYC).", "G₀W₀ of the host in our DFT code (4 atoms): 4 s on 16 vCPUs (AMD EPYC).", "G₀W₀ of a doped supercell in our DFT code (64 atoms): 44 s on 16 vCPUs (AMD EPYC)."]}